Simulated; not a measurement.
{"property": "core-level binding energies and their shifts (XPS)", "surface": "Ru(0001), with a quarter layer of O in hcp hollows (2×2)", "species": "SiH(NMe2)3 (tris(dimethylamino)silane), after a reaction on the surface. It is split into C6H18N3Si (bonded to the surface's O) and H (bonded to the surface's Ru). Within the adsorbate 1 Si–H bond opened.", "structure_from": "r²SCAN+rVV10 in our DFT code relaxed it, after a search with a learned potential. That search was for the whole adsorbate and met this product on the way, so other products may lie lower, and the barrier to it wasn't calculated. In that functional it lies at -3.11 eV from the clean slab and the free adsorbate.", "series": ["Core levels of the products of the adsorption of the dimethylaminosilanes on Ru(0001), with a quarter layer of O in hcp hollows (2×2), changing the number of amino groups", "Core levels of the products of the adsorption of SiH(NMe2)3 on metals with adsorbed O, changing the metal, with its usual cover of O", "Core levels of the products of the adsorption of SiH(NMe2)3 on the metals, nitrides and oxides that meet in selective deposition, changing the surface", "Core levels of the products of the adsorption of SiH(NMe2)3 on Ru(0001), changing how the surface is ended"], "slab": "The slab was cut from the bulk crystal, with 4 atomic layers. The lowest 2 are held at the bulk's places. Here its cell has 64 Ru, 4 O, Si, 19 H, 6 C and 3 N in all, on 1.01 nm², which makes 0.99 of the added species per nm².", "definition": "A binding energy is the energy that takes one electron out of that atom's core shell, with the other electrons relaxed and the nuclei held, as in the main line of an X-ray photoelectron spectrum (XPS). It counts from the Fermi level. For a shift from a gas, the clean face's work function is added. A shift is this line less the other, so that a positive one is a higher binding energy. Its initial-state part is the change in the depth of the shell's Kohn–Sham level without a hole, and its final-state part is the rest, which is negative where the hole is better screened. Satellites, multiplets and vibrations are left out.", "method": "Plane-wave PAW DFT in VASP 6.6.1, in r²SCAN, RPBE and PBEsol, all on that one structure, with a cutoff of 450 eV, real-space projectors, Gaussian smearing of 0.15 eV, a shifted 3×3 mesh, and the Coulomb kernel cut off across the vacuum. The PAW files are Ru, O, Si_GW, H, C and N_GW. Each energy is the difference of two self-consistent total energies, with and without the hole (ΔSCF). The hole is spherical and has no spin, and the rest of the core is frozen. The runs have no spin. The electron goes to the Fermi level. Our own classical correction, for a charge and its mirror image with the calculated dipole, takes out the repulsion of the hole's periodic images. Charges are Bader's, from critic2, and count the hole's own. They're only a rough guide to a shift, since a hole makes its atom's basin swell, and the border between two atoms of one element moves easily. So a species' gain of Bader electrons overstates what the hole draws from the slab, most of all where its atom is bonded to the surface. A bond here is a distance within about 0.4 Å of the sum of two covalent radii. For H that is 0.3 Å, so a line's fragment may be named without an H that bridges to the surface.", "scale": "The calculation gives only differences, so each functional is made to match one measured line of each element, which no shift depends on: Si 2p3/2 at 107.1 eV in SiH4 gas (our estimate from the 107.3 eV that Ozaki et al., 2016 give for Si 2p, which we take for the doublet's centre); N 1s at 405.52 eV in NH3 gas (as given by Jana and Herbert, 2023); C 1s at 290.84 eV in CH4 gas (as given by Wang and Chong, 2025); O 1s at 539.9 eV in H2O gas (as given by Ozaki et al., 2016); Ru 3d5/2 at 280 eV from the Fermi level in ruthenium (as given by the X-Ray Data Booklet).", "known_errors": "Our lab check was on faces of metals, clean and with atoms or small molecules. r²SCAN missed 19 measured shifts of the substrate's own top atoms by 0.07 eV on average, or 20% of their mean size (RPBE by 0.06 eV and PBEsol by 0.06 eV), and by 0.1 at most, and had the right sign in 15 of the 15 of 0.2 eV or more. It missed 34 binding energies by 0.20 eV on average, or 0.05% (RPBE by 0.26 eV and PBEsol by 0.27 eV), and by 0.7 at most. In a change of those from one species or surface to another it missed by 0.29 eV, or 23% of the changes' mean size. That met our own marks. It had no case like this one, with such a species on this sort of substrate, so these values' errors may be larger. On the molecules by which we chose the PAW files, r²SCAN's shifts differed on average from those of all-electron PySCF, whose whole core relaxes, by 0.18 eV for Si (7%; 6 molecules; 0.11 eV in the final-state part alone), 0.04 eV for N (1%; 8 molecules; 0.02 eV in the final-state part alone), 0.05 eV for C (1%; 10 molecules; 0.03 eV in the final-state part alone), 0.03 eV for O (2%; 8 molecules; 0.05 eV in the final-state part alone) and 0.34 eV for Ru (5%; 3 molecules; 0.07 eV in the final-state part alone). In tests on Al, Cu or Ru, a line moved by 0.02 eV on average and 0.07 at most with the holes twice as far apart, at the same coverage (6 holes, in PBEsol); by 0.01 eV on average and 0.02 at most with a finer k-mesh (6 holes, in PBEsol); by 0.04 eV on average and 0.14 at most with a cutoff of 600 eV and exact projectors (6 holes, in r²SCAN). At the top of a tall species the holes' distance moved one by 0.11 eV. No thicker slab of a metal was tested. No shift of a surface species from a free molecule was checked against measurements, and such a one also has the error of the face's vacuum level. The lines are for this coverage, and include the field of the species in the other cells. In three PBEsol tests outside metals, a quarter of the coverage moved a line by 0.14 to 0.37 eV, or 14 to 27% of the species' change to the vacuum level. A line also depends on its structure: bonds 0.02 Å shorter moved one molecule's Hf 4f by 0.22 eV.", "substrate": {"about": "Its own lines are of a hole in a supercell of 96 atoms of the bulk crystal, at the slab's calculated lattice. The scales' crystals have lattices of their own, so even a pure metal's line can differ a little from the one that sets its scale.", "binding_energy_eV": {"Ru 3d5/2": {"r²SCAN": 279.99, "RPBE": 280.0, "PBEsol": 279.99}}, "clean_face's_work_function_eV": {"r²SCAN": 5.21, "RPBE": 5.02, "PBEsol": 5.3}, "work_function_with_the_species_in_r²SCAN_eV": 3.64}, "lines": [{"line": "Si 2p3/2", "atom": "Si1", "which_is": "Si in C6H18N3Si, bonded to 3 N, and to O of the surface", "atoms_like_it_with_itself": 1, "bond_lengths_ang": {"N": [1.71, 1.71, 1.71], "surface O": [1.67]}, "height_over_the_clean_face's_outermost_heavy_atom_ang": 1.9, "binding_energy_eV": {"r²SCAN": 101.72, "RPBE": 101.68, "PBEsol": 101.59}, "shifts": [{"from": "free SiH(NMe2)3's Si bonded to H and 3 N", "eV": {"r²SCAN": 0.77, "RPBE": 0.63, "PBEsol": 0.8}, "initial-state_part_in_r²SCAN_eV": 2.54, "final-state_part_in_r²SCAN_eV": -1.77}], "in_r²SCAN": {"bader_charge_without_and_with_the_hole_e": [3.11, 3.13], "species'_gain_of_bader_electrons_with_the_hole": 0.54, "correction_for_the_hole's_images_already_included_eV": -0.07}}, {"line": "N 1s", "atom": "N2", "which_is": "N in C6H18N3Si, bonded to 2 C and Si", "atoms_like_it_with_itself": 3, "bond_lengths_ang": {"C": [1.44, 1.45], "Si": [1.71]}, "height_over_the_clean_face's_outermost_heavy_atom_ang": 2.4, "doubt": "With a hole in every cell the work function is under 2 eV, so the species probably draws too many electrons. In one such test, putting the holes twice as far apart cut those by 30%, and the line by 0.11 eV.", "binding_energy_eV": {"r²SCAN": 398.9, "RPBE": 398.93, "PBEsol": 399.01}, "shifts": [{"from": "free SiH(NMe2)3's N bonded to 2 C and Si", "eV": {"r²SCAN": 0.37, "RPBE": 0.25, "PBEsol": 0.4}, "initial-state_part_in_r²SCAN_eV": 2.14, "final-state_part_in_r²SCAN_eV": -1.77}], "in_r²SCAN": {"bader_charge_without_and_with_the_hole_e": [-1.57, -1.34], "species'_gain_of_bader_electrons_with_the_hole": 0.4, "correction_for_the_hole's_images_already_included_eV": -0.11}}, {"line": "C 1s", "atom": "C3", "which_is": "C in C6H18N3Si, bonded to 3 H and N", "atoms_like_it_with_itself": 6, "bond_lengths_ang": {"H": [1.09, 1.1, 1.1], "N": [1.45]}, "height_over_the_clean_face's_outermost_heavy_atom_ang": 3.1, "doubt": "With a hole in every cell the work function is under 2 eV, so the species probably draws too many electrons. In one such test, putting the holes twice as far apart cut those by 30%, and the line by 0.11 eV.", "binding_energy_eV": {"r²SCAN": 286.17, "RPBE": 286.22, "PBEsol": 286.09}, "shifts": [{"from": "free SiH(NMe2)3's C bonded to 3 H and N", "eV": {"r²SCAN": 0.25, "RPBE": 0.19, "PBEsol": 0.28}, "initial-state_part_in_r²SCAN_eV": 1.69, "final-state_part_in_r²SCAN_eV": -1.44}], "in_r²SCAN": {"bader_charge_without_and_with_the_hole_e": [0.42, -0.75], "species'_gain_of_bader_electrons_with_the_hole": 0.39, "range_of_the_like_atoms'_initial-state_shifts_from_this_one_eV": [-0.02, 0.34], "correction_for_the_hole's_images_already_included_eV": -0.19}}, {"line": "O 1s", "atom": "O4", "which_is": "surface O bonded to 3 Ru, and to Si of the species", "atoms_like_it_with_itself": 1, "bond_lengths_ang": {"Ru": [2.14, 2.15, 2.16], "species Si": [1.67]}, "height_over_the_clean_face's_outermost_heavy_atom_ang": 0.2, "binding_energy_eV": {"r²SCAN": 531.31, "RPBE": 531.31, "PBEsol": 531.54}, "in_r²SCAN": {"bader_charge_without_and_with_the_hole_e": [-1.33, -0.88], "correction_for_the_hole's_images_already_included_eV": -0.01}}, {"line": "Ru 3d5/2", "atom": "Ru5", "which_is": "surface Ru bonded to H, O and 9 Ru", "atoms_like_it_with_itself": 3, "bond_lengths_ang": {"H": [1.89], "O": [2.01], "Ru": "2.57 to 2.83"}, "height_over_the_clean_face's_outermost_heavy_atom_ang": -1.1, "binding_energy_eV": {"r²SCAN": 280.05, "RPBE": 280.04, "PBEsol": 280.03}, "shifts": [{"from": "the substrate's own line", "eV": {"r²SCAN": 0.05, "RPBE": 0.04, "PBEsol": 0.04}, "initial-state_part_in_r²SCAN_eV": 0.14, "final-state_part_in_r²SCAN_eV": -0.09}], "in_r²SCAN": {"bader_charge_without_and_with_the_hole_e": [0.28, -0.04], "range_of_the_like_atoms'_initial-state_shifts_from_this_one_eV": [-0.2, 0.01], "correction_for_the_hole's_images_already_included_eV": 0.0}}], "agreement_of_the_functionals": {"shifts_whose_sign_they_agree_on": 3, "shifts_whose_sign_they_disagree_on": 0, "other_shifts_within_0.1_eV_of_zero_in_one_or_more": 1, "their_mean_span": "0.11 eV, or 30% of the shifts' mean size"}, "clean_face's_top_atoms'_binding_energies_in_r²SCAN_eV": ["O bonded to 3 Ru, 0.0 Å deep: 530.12", "Ru bonded to O and 9 Ru, 1.1 Å deep: 280.10", "Ru bonded to 9 Ru, 1.2 Å deep: 279.49", "Ru bonded to 12 Ru, 3.2 Å deep: 280.20"], "structure": {"about": "In Å, with z along the outward normal. The atoms with lines are numbered, and the rest of the species and the slab's nearest atoms follow.", "cell_ang": [[10.788, 0.0, 0.0], [-5.394, 9.343, 0.0], [0.0, 0.0, 22.0]], "atoms": ["Si1 0.00 0.00 0.00", "N2 -1.15 1.16 0.50", "C3 -0.82 2.40 1.18", "O4 -0.01 -0.01 -1.67", "Ru5 1.27 3.91 -3.06", "C 0.21 -2.71 -0.13", "N -0.42 -1.58 0.50", "C -1.71 -1.91 1.09", "H 0.20 -3.59 0.52", "H 1.23 -2.50 -0.43", "H -0.37 -3.05 -1.05", "H -2.13 -1.04 1.59", "H -1.59 -2.71 1.83", "H -2.43 -2.26 0.33", "C -2.45 1.18 -0.12", "H -2.77 0.19 -0.44", "H -2.48 1.88 -1.01", "H -3.21 1.59 0.56", "H -0.81 3.26 0.49", "H 0.16 2.32 1.65", "H -1.56 2.61 1.96", "C 2.53 -0.53 1.06", "N 1.59 0.42 0.49", "C 2.24 1.55 -0.11", "H 1.99 -1.34 1.56", "H 3.17 -0.03 1.79", "H 3.18 -0.97 0.28", "H 2.80 1.26 -1.06", "H 1.53 2.34 -0.37", "H 3.01 1.97 0.54", "H -0.03 3.12 -1.94", "O 2.70 4.71 -1.89", "Ru 2.67 1.58 -3.13", "Ru -0.03 -3.07 -3.14", "Ru 1.39 -0.78 -3.09", "Ru -1.43 -0.78 -3.09", "Ru -2.71 1.58 -3.13", "Ru -0.02 1.61 -3.09", "Ru -0.02 4.67 -5.14", "Ru 1.30 2.39 -5.16", "Ru -1.31 3.90 -3.05", "Ru 2.68 4.70 -5.20", "Ru -0.03 6.27 -3.15", "Ru 2.66 6.34 -3.05", "Ru 4.10 3.88 -3.04", "O 2.65 -4.62 -1.89", "O -0.01 9.36 -1.91", "Ru 2.68 -3.00 -3.06", "Ru 1.41 8.54 -3.06", "Ru 3.95 -0.80 -3.05", "Ru 5.37 1.68 -3.05", "Ru 6.64 3.88 -3.05", "Ru -0.02 0.03 -5.20"]}, "run_times": ["the ground state of a slab in VASP, in PBEsol and then RPBE and then r²SCAN (97 atoms): 2,464 s on 16 vCPUs (Intel Xeon).", "a core hole of a slab in VASP, in PBEsol and then RPBE and then r²SCAN, 5 runs (97 atoms): 1,395 to 2,475 s each on 16 vCPUs (AMD EPYC, Intel Xeon)."]}